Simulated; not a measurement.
{"formula": "K3Co(CN)6", "space_group": "P2_1/c", "property": "electronic permittivity and Born charges", "method": {"name": "HSE06 perturbation theory, with the ions held, on the structure from r²SCAN", "program": "dft", "known_error": "In our tests of HSE06 on 19 crystals without moments, the electronic permittivity was typically 2% from the measured one, and at worst 35% too low."}, "notes": ["The indices and the reflectance, at normal incidence, hold well below the gap and above the vibrations, and the polarisability is by Clausius and Mossotti's relation. A single permittivity is a mean over directions, and the single index and the reflectance follow from the mean electronic permittivity. The principal indices are listed lowest first, and the birefringence is their spread.", "Tensors have x along a and y in the plane of a and b, and a Born tensor is that of the atom at its site's listed position, with a row for each direction of the field. An element's sites are numbered in the structure's order.", "The structure's stability wasn't tested in HSE06.", "The remaining notes are on the crystal's structure and ground state.", "The gap in r²SCAN is typically 20 to 30% too narrow, by our tests.", "r²SCAN puts the magnetic metals Cr, Fe and Co too low in energy beside many of their compounds, so this crystal's energy above the hull may be too high."], "structure": {"cell": {"a": 7.006, "b": 10.321, "c": 8.328, "beta": 107.45}, "sites": [["K", "2a", 0, 0, 0], ["K", "4e", 0.4988, 0.2292, 0.875], ["Co", "2c", 0, 0, 0.5], ["C", "4e", 0.1196, 0.1637, 0.5272], ["C", "4e", 0.1812, 0.5554, 0.8876], ["C", "4e", 0.1825, 0.5507, 0.2053], ["N", "4e", 0.1999, 0.2362, 0.0471], ["N", "4e", 0.2922, 0.5896, 0.8166], ["N", "4e", 0.2947, 0.5807, 0.3337]], "relaxed_in": "r²SCAN", "starting_structure": "a calculated one from the Materials Project"}, "values": {"electronic_permittivity": 2.35, "refractive_index": 1.53, "principal_refractive_indices": [1.528, 1.529, 1.542], "birefringence": 0.013, "reflectance_below_the_gap": 0.044, "electronic_polarisability_Å3_per_formula_unit": 21.3, "electronic_permittivity_tensor": [[2.34, 0, -0.01], [0, 2.34, 0], [-0.01, 0, 2.37]], "born_charges_e": [{"site": "K1", "mean": 1.16, "tensor": [[0.91, 0.04, -0.15], [0.17, 1.24, 0.06], [-0.13, 0.01, 1.32]]}, {"site": "K2", "mean": 1.23, "tensor": [[1.33, -0.01, 0.03], [-0.04, 1.13, 0.15], [0.04, 0.07, 1.24]]}, {"site": "Co", "mean": -0.58, "tensor": [[-0.53, -0.03, 0.03], [0.02, -0.59, 0.03], [0.02, 0, -0.61]]}, {"site": "C1", "mean": 0.43, "tensor": [[0.35, 0.26, 0.03], [0.24, 0.71, 0.08], [0.03, 0.07, 0.24]]}, {"site": "C2", "mean": 0.34, "tensor": [[0.5, 0.09, -0.18], [0.11, 0.23, -0.09], [-0.23, -0.1, 0.3]]}, {"site": "C3", "mean": 0.34, "tensor": [[0.25, 0.02, 0.15], [0.04, 0.22, 0.12], [0.19, 0.11, 0.57]]}, {"site": "N1", "mean": -0.93, "tensor": [[-0.84, 0.28, -0.05], [0.29, -1.3, 0.07], [-0.05, 0.08, -0.66]]}, {"site": "N2", "mean": -0.85, "tensor": [[-1.06, -0.21, 0.28], [-0.22, -0.65, 0.1], [0.3, 0.14, -0.83]]}, {"site": "N3", "mean": -0.86, "tensor": [[-0.71, -0.07, -0.2], [-0.14, -0.67, -0.19], [-0.21, -0.2, -1.2]]}]}, "ground_state": {"method": "r²SCAN", "program": "dft", "energy_above_hull_meV_per_atom": 49, "magnetic_order": "none"}, "run_times": {"this_property": ["HSE06 single point (32 atoms, 6 k-points): 30 s on 16 vCPUs (Intel Xeon).", "HSE06 DFPT permittivity and Born charges with their ground state (32 atoms, 6 k-points, further k-points of its own for the field's response): 86 s on 16 vCPUs (AMD EPYC).", "Together these used 31 vCPU-minutes."]}}